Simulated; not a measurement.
{"formula": "K2TlInTe4", "space_group": "I-42m", "property": "spin–orbit splittings at the band edges", "method": {"name": "r²SCAN with spin–orbit coupling", "program": "dft", "known_error": "In our tests on 11 semiconductors with no atom heavier than tellurium, r²SCAN's split-off energies were typically 5% under the measured ones (in Carrier and Wei, arXiv:cond-mat/0403409), while its gaps are usually too narrow, and its spin splittings have had only one test against measurement (Sakano et al., arXiv:1205.3005)."}, "notes": ["The bands, and so the gap, were made self-consistent with spin–orbit coupling, with no atom moved.", "Coordinates of k are in the reciprocal axes of the conventional cell.", "The remaining notes are on the crystal's structure and ground state.", "Without spin–orbit coupling, a narrow gap in r²SCAN+rVV10 of a compound of Sb, Te, Hg or Tl can be too wide as well as too narrow."], "caution": "Some of these results are doubtful; see the notes after them.", "structure": {"cell": {"a": 8.598, "c": 7.382}, "sites": [["K", "4c", 0, 0.5, 0], ["Tl", "2a", 0, 0, 0], ["In", "2b", 0, 0, 0.5], ["Te", "8i", 0.1799, 0.1799, 0.2569]], "relaxed_in": "r²SCAN+rVV10", "starting_structure": "a calculated one from the Alexandria database"}, "values": {"r²SCAN_gap_without_the_coupling_eV": 0.65, "r²SCAN_gap_with_the_coupling_eV": 0.55, "valence_top_at": "near k = (0.17, 0.17, 0)", "conduction_bottom_at": "zone-boundary point k = (1, 0, 0)", "valence_spin_splitting_meV": 10, "conduction_spin_splitting_meV": 0, "conduction_spin_splitting_coefficient_α_eV_Å": 0.08}, "ground_state": {"method": "r²SCAN+rVV10", "program": "dft", "energy_above_hull_meV_per_atom": 4, "magnetic_order": "none"}, "notes_on_the_results": {"notes": ["In so narrow a gap the coupling may have inverted the bands, which this calculation doesn't check.", "Without the coupling, neither edge is a threefold level that lies clear of the other bands, so no split-off energy is given.", "Spins at the valence edge: the band's two branches lie 9.5 meV apart. The edge lies 0.172 Å⁻¹ from Γ, where time reversal makes them meet, and 28 meV higher than the band there. That is more than the splitting, so the edge has been moved by something else, and no linear coefficient describes it.", "Spins at the conduction edge: the band's two branches lie within 1 meV of each other. Near the zone-boundary point k = (1, 0, 0) they part by 2αk, with a linear coefficient α of 0.08 eV Å across [0 0 1] and next to nothing along it. The spins turn the opposite way to k as k goes round the point, in Dresselhaus's pattern. Their component along any one axis makes up at most 50% of their squared length, with each direction of k weighted by its splitting squared. Rashba's pattern makes up 0% of the spins' squared length, with the same weights."]}, "run_times": {"this_property": ["r²SCAN single point, 2 runs (8 atoms): 9 s (32 k-points) and 30 s (144 k-points) on 4 vCPUs (Intel Xeon).", "r²SCAN single point with band energies, 2 runs (8 atoms, 5×5×5 k-mesh): 20 s (bands at 11 k-points) and 54 s (bands at 60 k-points) on 4 vCPUs (Intel Xeon).", "r²SCAN+SOC single point with band energies (8 atoms, 4×4×4 k-mesh, with a search for the band edges over many further k-points): 62 s on 16 vCPUs (Intel Xeon).", "Together these used 24 vCPU-minutes."]}}